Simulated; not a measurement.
{"formula": "Ba3YRhO6", "space_group": "R-3c", "property": "Seebeck coefficient against doping and temperature", "of": {"carriers": "electrons"}, "method": {"name": "Boltzmann equation at a constant relaxation time, on r²SCAN's bands with spin–orbit coupling", "program": "The DFT code and BoltzTraP2 26.3.1", "known_error": "In our only tests with gaps over 1 eV in r²SCAN, on three oxides and TiCoSb, whose gaps reach 2.2 eV, it fell short of all 14 measured coefficients, typically by a third."}, "notes": ["BoltzTraP2 interpolated the bands from 64 k-points that symmetry leaves distinct, and misses further points near the edges by about 2 meV.", "Each mass is that of one parabolic band with as many electrons and the same conductivity or Seebeck coefficient.", "The values without an axis are for grains of all orientations side by side.", "While one sign of carrier conducts, the coefficient depends on how the relaxation time changes with energy, and not on its length. The second set of values has scattering in proportion to the density of states, which in doped crystals missed measurements by more, nearly always falling short, and sometimes had the wrong sign.", "Doping only moves the Fermi level in the static crystal's bands, which is crude at 10²¹ per cm³. Phonon drag and polarons are left out, and whether the crystal can be so doped or so heated isn't calculated.", "The remaining notes are on the crystal's structure and ground state.", "In our tests on compounds of Rh, Ir, Pd, Pt or Au with oxygen or a halogen, the gap in r²SCAN was typically 30 to 50% narrower than HSE06's, which may itself be too wide."], "caution": "Some of these results are doubtful; see the notes after them.", "values": {"net_doping_per_cm3": [1e+18, 1e+19, 1e+20, 1e+21], "seebeck_coefficient_microvolt_per_K": {"300 K": [-719, -521, -323, -130], "600 K": [-786, -588, -389, -193], "900 K": [-820, -622, -424, -225]}, "seebeck_coefficient_with_scattering_by_density_of_states_microvolt_per_K": {"300 K": [-678, -480, -282, -93], "600 K": [-752, -553, -355, -159], "900 K": [-804, -606, -408, -213]}, "seebeck_coefficient_by_axis_microvolt_per_K": {"a": {"300 K": [-722, -523, -325, -133], "600 K": [-790, -592, -393, -197], "900 K": [-823, -625, -426, -228]}, "c": {"300 K": [-717, -518, -320, -128], "600 K": [-782, -583, -385, -188], "900 K": [-817, -619, -420, -222]}}, "conductivity_over_relaxation_time_1e18_per_ohm_m_s": {"300 K": [0.0095, 0.095, 0.93, 7.7], "600 K": [0.0054, 0.054, 0.54, 4.8], "900 K": [0.0036, 0.036, 0.36, 3.3]}, "conductivity_over_relaxation_time_by_axis_1e18_per_ohm_m_s": {"a": {"300 K": [0.0071, 0.071, 0.69, 5.8], "600 K": [0.0042, 0.042, 0.41, 3.7], "900 K": [0.0028, 0.028, 0.28, 2.6]}, "c": {"300 K": [0.014, 0.14, 1.4, 12], "600 K": [0.008, 0.08, 0.79, 6.9], "900 K": [0.0052, 0.052, 0.52, 4.7]}}, "fermi_level_above_the_conduction_band_bottom_eV": {"300 K": [-0.16, -0.1, -0.04, 0.03], "600 K": [-0.39, -0.27, -0.15, -0.02], "900 K": [-0.63, -0.45, -0.27, -0.08]}, "conductivity_mass_in_electron_masses": {"300 K": [3.0, 3.0, 3.0, 3.6], "600 K": [5.2, 5.2, 5.2, 5.9], "900 K": [7.8, 7.8, 7.8, 8.5]}, "seebeck_mass_in_electron_masses": {"300 K": [5.7, 5.7, 5.7, 5.0], "600 K": [4.8, 4.8, 4.8, 4.5], "900 K": [4.2, 4.2, 4.2, 4.0]}, "highest_power_factor_over_relaxation_time_1e10_W_per_m_K2_s": {"300 K": 15, "600 K": 18, "900 K": 17}, "doping_at_that_power_factor_per_cm3": {"300 K": 5e+20, "600 K": 1e+21, "900 K": 1e+21}, "seebeck_coefficient_at_that_power_factor_microvolt_per_K": {"300 K": -186, "600 K": -193, "900 K": -225}, "gap_of_these_bands_eV": 2.51}, "structure": {"cell": {"a": 10.295, "c": 11.566}, "sites": [["Ba", "18e", 0.3677, 0, 0.25], ["Y", "6a", 0, 0, 0.25], ["Rh", "6b", 0, 0, 0], ["O", "36f", 0.0187, 0.1684, 0.3864]], "relaxed_in": "r²SCAN", "starting_structure": "a guess, made by putting other elements into another crystal's structure, and relaxing or resizing it with learned potentials"}, "ground_state": {"method": "r²SCAN", "program": "dft", "energy_above_hull_meV_per_atom": 0, "magnetic_order": "none"}, "notes_on_the_results": {"notes": ["The bands have a gap of 2.51 eV, against a gap of 2.52 eV without spin–orbit coupling.", "Within 0.3 eV of their bottom, the conduction bands have minima at a point near k = (0.45, 0.02, 0.18) (6 valleys), at Γ (one valley, 0.09 eV higher), at a point near k = (0.02, 0, 0.42) (2 valleys, 0.13 eV higher) and at a point near k = (0, 0.02, 0.48) (2 valleys, 0.15 eV higher). Here k is in the reciprocal axes of the conventional cell. Valleys with a barrier of under 15 meV between them count as one.", "The highest power factor is sought among the dopings of 10¹⁷ to 10²¹ per cm³ that give the coefficient the carriers' own sign, and leave the Fermi level within 0.5 eV of the gap. At 600 and 900 K it is still rising at one of those limits."]}, "run_times": {"this_property": ["r²SCAN+SOC single point with band energies, 2 runs (22 atoms, 32 k-points): 19 s (bands at 23 k-points) and 61 s (bands at 81 k-points) on 16 vCPUs (AMD EPYC).", "BoltzTraP2, band interpolation and Boltzmann transport (22 atoms, 14 bands, 64 irreducible k-points): 4 s on 4 vCPUs (Intel Xeon).", "BoltzTraP2, band interpolation and search for valleys (22 atoms, 14 bands, 64 irreducible k-points): 2 s on 4 vCPUs (Intel Xeon).", "Together these used 22 vCPU-minutes."]}}